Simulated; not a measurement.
{"formula": "BaSr2Ca", "space_group": "P2/m", "property": "Bader charges", "method": {"name": "r²SCAN, with Bader's analysis of the density", "program": "our DFT code", "known_error": "In our tests on over 100 crystals, our DFT code's and VASP's mean charges of an element differed by 0.01 e in the median, and by about 0.3 e at most, in perchlorates, where our DFT code's match a calculation with all the electrons."}, "notes": ["A Bader charge is not an oxidation state: in a salt it's usually smaller, and in an alloy it also counts how the atoms share the space.", "Our own script averages the atoms' charges, and gives any maximum of the density on a bond between two like atoms of a non-metal or metalloid to those atoms."], "caution": "Some of these results are doubtful; see the notes after them.", "values": {"mean_charges_e": null}, "structure": {"cell": {"a": 4.156, "b": 6.744, "c": 8.068, "beta": 101.39}, "sites": [["Ba", "1a", 0, 0, 0], ["Sr", "2n", 0.2684, 0.5, 0.7401], ["Ca", "1g", 0.5, 0, 0.5]], "relaxed_in": "r²SCAN", "starting_structure": "a calculated one from the Alexandria database"}, "ground_state": {"method": "r²SCAN", "program": "our DFT code", "energy_above_hull_meV_per_atom": 32, "magnetic_order": "antiferromagnetic"}, "notes_on_the_results": {"notes": ["A run for this analysis departs from the ground state's: a moment differs by 0.15 μB. So one of the two isn't converged, or they are in different states. For that reason its figures, which follow, don't count as the crystal's values.", "Bader charges, in e, as each element's mean: Ba +0.38, Sr +0.30 and Ca −0.98.", "The atoms' regions have mean volumes, in Å³, of: Ba 51.5, Sr 48.8 and Ca 72.7.", "The remaining notes are on the crystal's structure and ground state.", "Only some starts reach its moments, and DFT often gives such a metal moments that the real one lacks, so this one's may not be real."]}, "run_times": {"this_property": ["Our DFT code, r²SCAN single point with Bader charges, 2 runs (8 atoms, 210 k-points, spin-polarised): 2.4 to 3.2 min each on 16 vCPUs (Intel Xeon)."]}}